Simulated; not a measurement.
{"formula": "BaCaHgP2", "space_group": "Cmc2_1", "property": "spin–orbit splittings at the band edges", "method": {"name": "r²SCAN with spin–orbit coupling", "program": "dft", "known_error": "In our tests on 11 semiconductors with no atom heavier than tellurium, r²SCAN's split-off energies were typically 5% under the measured ones (in Carrier and Wei, arXiv:cond-mat/0403409), while its gaps are usually too narrow, and its spin splittings have had only one test against measurement (Sakano et al., arXiv:1205.3005)."}, "notes": ["The bands, and so the gap, were made self-consistent with spin–orbit coupling, with no atom moved.", "The remaining notes are on the crystal's structure and ground state.", "Without spin–orbit coupling, a narrow gap in r²SCAN+rVV10 of a compound of Sb, Te, Hg or Tl can be too wide as well as too narrow."], "structure": {"cell": {"a": 4.313, "b": 17.364, "c": 6.956}, "sites": [["Ba", "4a", 0, 0.1981, 0], ["Ca", "4a", 0, 0.0262, 0.3139], ["Hg", "4a", 0, 0.4031, 0.1472], ["P", "4a", 0, 0.1668, 0.5315], ["P", "4a", 0, 0.4446, 0.5251]], "relaxed_in": "r²SCAN+rVV10", "starting_structure": "a calculated one from the Open Quantum Materials Database"}, "values": {"r²SCAN_gap_without_the_coupling_eV": 0.85, "r²SCAN_gap_with_the_coupling_eV": 0.85, "valence_top_at": "Γ", "conduction_bottom_at": "Γ", "valence_spin_splitting_meV": 0, "valence_spin_splitting_coefficient_α_eV_Å": 0.27, "conduction_spin_splitting_meV": 0, "conduction_spin_splitting_coefficient_α_eV_Å": "under 0.05"}, "ground_state": {"method": "r²SCAN+rVV10", "program": "dft", "energy_above_hull_meV_per_atom": 0, "magnetic_order": "none"}, "notes_on_the_results": {"notes": ["Without the coupling, neither edge is a threefold level that lies clear of the other bands, so no split-off energy is given.", "Spins at the valence edge: the band's two branches lie within 1 meV of each other. Near Γ they part by 2αk, with a linear coefficient α of 0.27 eV Å along [1 0 0] and next to nothing across it. The spins keep mostly to one axis, along [0 1 0]. Their component along it makes up 97% of their squared length, with each direction of k weighted by its splitting squared. Rashba's pattern makes up 68% of the spins' squared length, with the same weights.", "Spins at the conduction edge: the band's two branches lie within 1 meV of each other. Near Γ they have no splitting that is linear in k, or one with a coefficient under 0.05 eV Å. The fit gives about 0.049, which is too small to be resolved here."]}, "run_times": {"this_property": ["r²SCAN single point, 2 runs (10 atoms): 15 s (40 k-points) and 31 s (162 k-points) on 4 vCPUs (Intel Xeon).", "r²SCAN single point with band energies (10 atoms, 120 k-points, bands at 118 k-points): 20 s on 16 vCPUs (Intel Xeon).", "r²SCAN single point with band energies (10 atoms, 120 k-points, bands at 4 k-points): 24 s on 4 vCPUs (Intel Xeon).", "r²SCAN+SOC single point with band energies (10 atoms, 60 k-points, with a search for the band edges over many further k-points): 22 s on 16 vCPUs (AMD EPYC).", "Together these used 16 vCPU-minutes."]}}